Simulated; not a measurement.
{"material": "Cu(001) on TaB(101) (CrB structure)", "family": "metal films on borides", "design": {"metal": "Cu(001)", "substrate": "TaB(101)"}, "interface": "Cu(001) on TaB(101) (CrB structure)", "metal_structure": "fcc", "model": "A clean film on a clean face, at 0 K. It is strained to a common cell with at least six of its atoms to a layer, and never to a smaller one or a multiple of that, even where the two lattices match, so it usually meets the face at many different sites. The work of adhesion is the work to part them, or twice the metal's surface energy if that is less. The contact angle follows from it by the Young–Dupré equation.", "method": "r²SCAN+rVV10 with PAW at 450 eV, in the DFT code. The learned potential PET-MAD searched for the face's reconstruction and the film's placing, and DFT relaxed the lowest that it found, with the ceramic's lower half held and the film's outer layers rigid. There is no dipole correction. Each material's crystal and surface energy, and an insulator's band edges, were calculated once beforehand, and aren't among this design's timed runs.", "check_against_measurements": {"summary": "The work of adhesion was compared with published wetting, mostly read at second hand (Samsonov 1973, Passerone 2006 and 2007, and others). Nearly all is of liquid drops, whose works were divided by 0.78, the median ratio of the liquids' measured tensions to the calculated surface energies. On 18 pairs, changes were 1.21 J/m² off, against 1.36 for predicting none. All 18 were calculated to wet fully, though 13 were measured at over 90°, perhaps on oxidised faces. Each value is then twice the metal's surface energy, whatever the substrate. With one disputed pair, Cu on TiB₂, the method is no better than predicting no change. The height is unchecked. Those pairs are all on TiB₂, ZrB₂ and HfB₂, so the other borides are unchecked, as are films of Sb, Bi and compounds.", "properties": {"work of adhesion": {"bar": "missed, with an error in a change of 1.21 J/m² where at most 0.45 was allowed, and 55% of signs right where 80% were needed", "least_change_taken_as_resolved": "1.3 J/m²"}}}, "caution": "Some of these results are doubtful; see the notes after them.", "work_of_adhesion_J_per_m2": 3.8, "work_to_part_J_per_m2": 3.8, "work_to_part_before_sides_relax_J_per_m2": 4.78, "work_to_part_by_PET_MAD_J_per_m2": 3.28, "given_back_as_sides_relax_J_per_m2": {"film": 0.83, "ceramic": 0.15}, "contact_angle_degrees": 28, "metal_surface_energy_J_per_m2": 2.02, "ceramic_surface_energy_mean_of_both_faces_J_per_m2": 3.74, "first_layer_above_highest_ceramic_atom_angstrom": 1.47, "first_layer_to_nearest_ceramic_atom": {"Cu–Ta": {"least_angstrom": 2.48, "mean_angstrom": 2.66, "film_atoms": 13, "film_atoms_near_the_least": 13, "near_means_within_angstrom": 0.35}, "Cu–B": {"least_angstrom": 2.03, "mean_angstrom": 2.24, "film_atoms": 13, "film_atoms_near_the_least": 9, "near_means_within_angstrom": 0.35}}, "in_the_top_angstrom_of_a_cell_of_the_bare_face": "4 B and 2 Ta", "area_angstrom2": 78.7, "film_principal_strains": [0.0006, -0.0454], "angle_as_laid_between_film_shortest_in_plane_bond_and_face_shortest_repeat_degrees": 32.5, "k_mesh": [3, 3, 1], "crystals": ["TaB is indexed in Cmcm, with a = 3.272 Å, b = 8.666 Å, c = 3.150 Å, as DFT relaxed it. It started from the Crystallography Open Database's entry 2310099, which PET-MAD relaxed first."], "structure_relaxed_by_PET_MAD": {"cell_angstrom": [[0.0, 8.666, 0.0], [-9.084, 0.0, 0.0], [0.0, 0.0, 26.204]], "elements": ["Ta", "Ta", "Ta", "Ta", "B", "B", "B", "B", "Ta", "Ta", "Ta", "Ta", "B", "B", "B", "B", "Ta", "Ta", "B", "B", "Ta", "Ta", "B", "B", "Ta", "Ta", "Ta", "Ta", "B", "B", "B", "B", "Ta", "Ta", "Ta", "Ta", "B", "B", "B", "B", "Ta", "Ta", "Ta", "Ta", "B", "B", "B", "B", "Ta", "Ta", "Ta", "Ta", "B", "B", "B", "B", "Ta", "Ta", "Ta", "Ta", "B", "B", "B", "B", "Cu", "Cu", "Cu", "Cu", "Cu", "Cu", "Cu", "Cu", "Cu", "Cu", "Cu", "Cu", "Cu", "Cu", "Cu", "Cu", "Cu", "Cu", "Cu", "Cu", "Cu", "Cu", "Cu", "Cu", "Cu", "Cu", "Cu", "Cu", "Cu", "Cu", "Cu", "Cu", "Cu", "Cu", "Cu", "Cu", "Cu", "Cu", "Cu", "Cu", "Cu", "Cu", "Cu", "Cu", "Cu", "Cu", "Cu", "Cu", "Cu", "Cu", "Cu", "Cu"], "positions_angstrom": [[-3.892, 5.607, 5.518], [-8.434, 5.607, 5.518], [-1.621, 7.39, 5.521], [-6.163, 7.39, 5.521], [-3.872, 8.063, 5.5], [-8.414, 8.063, 5.5], [-1.601, 4.934, 5.5], [-6.143, 4.934, 5.5], [-2.706, 1.223, 6.586], [-7.248, 1.223, 6.586], [-0.435, 3.11, 6.587], [-4.977, 3.11, 6.587], [-2.694, 3.743, 6.371], [-7.236, 3.743, 6.371], [-0.422, 0.589, 6.371], [-4.965, 0.589, 6.371], [-3.816, 7.393, 7.738], [-8.359, 7.393, 7.738], [-3.822, 4.866, 7.72], [-8.364, 4.866, 7.72], [-1.546, 5.606, 7.738], [-6.088, 5.606, 7.738], [-1.551, 8.133, 7.721], [-6.093, 8.133, 7.721], [-0.374, 1.262, 8.835], [-4.916, 1.262, 8.835], [-2.645, 3.072, 8.835], [-7.187, 3.072, 8.835], [-0.374, 3.812, 8.835], [-4.916, 3.812, 8.835], [-2.645, 0.522, 8.835], [-7.187, 0.522, 8.835], [-3.758, 5.595, 10.0], [-8.298, 5.596, 10.007], [-1.48, 7.41, 10.004], [-6.025, 7.404, 10.004], [-3.75, 8.134, 10.008], [-8.292, 8.136, 10.015], [-1.483, 4.866, 10.007], [-6.028, 4.861, 10.006], [-2.568, 1.269, 11.104], [-7.113, 1.259, 11.126], [-0.305, 3.074, 11.1], [-4.844, 3.067, 11.101], [-2.571, 3.816, 11.112], [-7.116, 3.799, 11.111], [-0.289, 0.528, 11.126], [-4.836, 0.516, 11.102], [-1.425, 5.605, 12.276], [-5.972, 5.556, 12.276], [-3.678, 7.411, 12.29], [-8.22, 7.422, 12.312], [-1.395, 8.16, 12.274], [-5.944, 8.14, 12.285], [-3.686, 4.851, 12.265], [-8.236, 4.876, 12.3], [-0.242, 1.296, 13.369], [-4.734, 1.251, 13.317], [-2.503, 3.113, 13.359], [-7.066, 3.082, 13.355], [-0.225, 3.796, 13.29], [-4.778, 3.718, 13.352], [-2.474, 0.563, 13.327], [-7.004, 0.597, 13.414], [-8.026, 8.076, 14.973], [-11.296, 9.995, 15.274], [-3.597, 7.967, 15.103], [-5.684, 9.306, 15.548], [-7.683, 10.468, 15.488], [-9.566, 11.912, 15.265], [-10.724, 13.946, 14.988], [-4.402, 11.58, 15.307], [-6.03, 13.435, 15.056], [-8.279, 14.237, 14.428], [-10.367, 7.57, 14.36], [-3.857, 14.226, 14.303], [-5.824, 7.25, 14.279], [-8.976, 7.009, 16.88], [-10.931, 8.323, 17.02], [-3.009, 6.222, 16.856], [-5.103, 7.534, 17.032], [-7.368, 8.863, 17.215], [-9.496, 10.315, 17.094], [-11.598, 11.821, 16.919], [-3.858, 9.716, 17.083], [-5.939, 11.072, 17.152], [-7.904, 12.442, 16.959], [-10.025, 13.597, 17.18], [-4.664, 13.19, 17.088], [-6.838, 14.6, 16.938], [-9.097, 8.678, 18.924], [-11.193, 10.011, 18.924], [-3.507, 8.011, 18.924], [-5.603, 9.344, 18.924], [-7.699, 10.678, 18.924], [-9.796, 12.011, 18.924], [-11.892, 13.344, 18.924], [-4.205, 11.344, 18.924], [-6.302, 12.678, 18.924], [-8.398, 14.011, 18.924], [-10.494, 6.678, 18.924], [-4.904, 14.678, 18.924], [-7.001, 7.345, 18.924], [-8.748, 7.011, 20.704], [-10.844, 8.344, 20.704], [-3.157, 6.345, 20.704], [-5.254, 7.678, 20.704], [-7.35, 9.011, 20.704], [-9.446, 10.344, 20.704], [-11.543, 11.678, 20.704], [-3.856, 9.678, 20.704], [-5.952, 11.011, 20.704], [-8.049, 12.344, 20.704], [-10.145, 13.678, 20.704], [-4.555, 13.011, 20.704], [-6.651, 14.344, 20.704]]}, "structure_relaxed_by_DFT": {"cell_angstrom": [[0.0, 8.666, 0.0], [-9.084, 0.0, 0.0], [0.0, 0.0, 26.204]], "elements": ["Ta", "Ta", "Ta", "Ta", "B", "B", "B", "B", "Ta", "Ta", "Ta", "Ta", "B", "B", "B", "B", "Ta", "Ta", "B", "B", "Ta", "Ta", "B", "B", "Ta", "Ta", "Ta", "Ta", "B", "B", "B", "B", "Ta", "Ta", "Ta", "Ta", "B", "B", "B", "B", "Ta", "Ta", "Ta", "Ta", "B", "B", "B", "B", "Ta", "Ta", "Ta", "Ta", "B", "B", "B", "B", "Ta", "Ta", "Ta", "Ta", "B", "B", "B", "B", "Cu", "Cu", "Cu", "Cu", "Cu", "Cu", "Cu", "Cu", "Cu", "Cu", "Cu", "Cu", "Cu", "Cu", "Cu", "Cu", "Cu", "Cu", "Cu", "Cu", "Cu", "Cu", "Cu", "Cu", "Cu", "Cu", "Cu", "Cu", "Cu", "Cu", "Cu", "Cu", "Cu", "Cu", "Cu", "Cu", "Cu", "Cu", "Cu", "Cu", "Cu", "Cu", "Cu", "Cu", "Cu", "Cu", "Cu", "Cu", "Cu", "Cu", "Cu", "Cu"], "positions_angstrom": [[-3.892, 5.607, 5.518], [-8.434, 5.607, 5.518], [-1.621, 7.39, 5.521], [-6.163, 7.39, 5.521], [-3.872, 8.063, 5.5], [-8.414, 8.063, 5.5], [-1.601, 4.934, 5.5], [-6.143, 4.934, 5.5], [-2.706, 1.223, 6.586], [-7.248, 1.223, 6.586], [-0.435, 3.11, 6.587], [-4.977, 3.11, 6.587], [-2.694, 3.743, 6.371], [-7.236, 3.743, 6.371], [-0.422, 0.589, 6.371], [-4.965, 0.589, 6.371], [-3.816, 7.393, 7.738], [-8.359, 7.393, 7.738], [-3.822, 4.866, 7.72], [-8.364, 4.866, 7.72], [-1.546, 5.606, 7.738], [-6.088, 5.606, 7.738], [-1.551, 8.133, 7.721], [-6.093, 8.133, 7.721], [-0.374, 1.262, 8.835], [-4.916, 1.262, 8.835], [-2.645, 3.072, 8.835], [-7.187, 3.072, 8.835], [-0.374, 3.812, 8.835], [-4.916, 3.812, 8.835], [-2.645, 0.522, 8.835], [-7.187, 0.522, 8.835], [-3.75, 5.597, 9.998], [-8.291, 5.597, 10.002], [-1.475, 7.41, 10.002], [-6.017, 7.402, 10.007], [-3.748, 8.144, 10.005], [-8.288, 8.148, 10.013], [-1.48, 4.859, 10.004], [-6.025, 4.852, 10.003], [-2.559, 1.276, 11.098], [-7.104, 1.266, 11.123], [-0.298, 3.073, 11.096], [-4.836, 3.064, 11.096], [-2.563, 3.815, 11.101], [-7.107, 3.8, 11.099], [-0.282, 0.534, 11.113], [-4.829, 0.519, 11.092], [-1.413, 5.604, 12.254], [-5.962, 5.558, 12.254], [-3.674, 7.424, 12.277], [-8.214, 7.432, 12.288], [-1.39, 8.175, 12.262], [-5.939, 8.153, 12.282], [-3.68, 4.836, 12.256], [-8.223, 4.863, 12.287], [-0.224, 1.296, 13.347], [-4.72, 1.26, 13.297], [-2.484, 3.117, 13.34], [-7.037, 3.086, 13.342], [-0.209, 3.813, 13.298], [-4.749, 3.746, 13.348], [-2.452, 0.559, 13.332], [-6.984, 0.602, 13.423], [-8.003, 8.056, 14.911], [-11.296, 10.001, 15.243], [-3.577, 7.974, 15.034], [-5.703, 9.29, 15.486], [-7.684, 10.462, 15.426], [-9.562, 11.916, 15.232], [-10.653, 13.985, 14.919], [-4.395, 11.563, 15.273], [-5.959, 13.454, 14.989], [-8.222, 14.26, 14.354], [-10.352, 7.579, 14.299], [-3.796, 14.247, 14.245], [-5.815, 7.226, 14.239], [-8.949, 6.974, 16.807], [-10.906, 8.308, 16.962], [-3.016, 6.216, 16.78], [-5.11, 7.533, 16.959], [-7.377, 8.86, 17.152], [-9.486, 10.295, 17.029], [-11.593, 11.798, 16.878], [-3.864, 9.697, 17.009], [-5.956, 11.052, 17.082], [-7.908, 12.431, 16.898], [-10.047, 13.587, 17.126], [-4.647, 13.15, 17.05], [-6.809, 14.556, 16.888], [-9.101, 8.667, 18.842], [-11.197, 10.0, 18.842], [-3.511, 8.001, 18.842], [-5.607, 9.334, 18.842], [-7.703, 10.667, 18.842], [-9.8, 12.0, 18.842], [-11.896, 13.334, 18.842], [-4.209, 11.334, 18.842], [-6.306, 12.667, 18.842], [-8.402, 14.0, 18.842], [-10.498, 6.667, 18.842], [-4.908, 14.667, 18.842], [-7.004, 7.334, 18.842], [-8.752, 7.0, 20.623], [-10.848, 8.334, 20.623], [-3.161, 6.334, 20.623], [-5.258, 7.667, 20.623], [-7.354, 9.0, 20.623], [-9.45, 10.334, 20.623], [-11.547, 11.667, 20.623], [-3.86, 9.667, 20.623], [-5.956, 11.0, 20.623], [-8.053, 12.334, 20.623], [-10.149, 13.667, 20.623], [-4.559, 13.0, 20.623], [-6.655, 14.333, 20.623]]}, "notes_on_the_results": {"warnings": ["The first layer's atoms have moved sideways against one another by 0.7 Å in rms, so that layer has turned or rearranged under the rest of the film, and the results are for that structure. In PET-MAD this placing takes 3.28 J/m² to part, against a median of 3.28 for all 16."]}, "run_times": ["search of a film's placings with PET-MAD (116 atoms): 122 s on 16 vCPUs (AMD EPYC).", "r²SCAN+rVV10 relaxation of a slab, 6 runs (52 to 116 atoms): 36 to 854 s each on 16 vCPUs (AMD EPYC, Intel Xeon)."]}